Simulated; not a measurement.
{"formula": "YPt2Si", "space_group": "Pnma", "property": "electric field gradients and quadrupole couplings", "method": {"name": "r²SCAN", "program": "dft", "known_error": "These runs use's own PAW data, which differ from the ground state's."}, "notes": ["The gradients are for atoms at rest. Vzz is the tensor's principal value of largest size.", "Spin–orbit coupling is left out, which can move the gradients at and beside Pt. In our tests it moved some heavy elements' by next to nothing, and Bi's in Bi₂Se₃ by over half.", "We haven't compared a gradient at Pt with measurement, so the known error doesn't cover it."], "caution": "Some of these results are doubtful; see the notes after them.", "structure": {"cell": {"a": 7.309, "b": 6.927, "c": 5.512}, "sites": [["Y", "4c", 0.0266, 0.25, 0.1367], ["Pt", "8d", 0.1801, 0.0512, 0.5916], ["Si", "4c", 0.3783, 0.25, 0.8634]], "relaxed_in": "r²SCAN", "starting_structure": "a calculated one from the Materials Project"}, "values": {"sites": {"Y": {"Vzz_1e21_V_per_m2": -4.34, "asymmetry": 0.03}, "Pt": {"Vzz_1e21_V_per_m2": -17.2, "asymmetry": 0.41, "Vzz_axis": "towards a neighbouring Pt"}, "Si": {"Vzz_1e21_V_per_m2": 1.82, "asymmetry": 0.33}}}, "ground_state": {"method": "r²SCAN", "program": "dft", "energy_above_hull_meV_per_atom": 0, "magnetic_order": "none"}, "notes_on_the_results": {"notes": ["By Löwdin's projections in the DFT code, Pt's d orbitals hold 9.00 electrons, and dxy + dx²−y² − (dxz + dyz)/2 − dz² is +0.11, with z along the axis of Vzz. These counts move charge from anions to cations, so they compare only between sites with like neighbours, and to about 0.03 electron. A positive imbalance makes Vzz more positive, but uneven p orbitals, which aren't counted, often outweigh it.", "The gradient at Pt is what is left of large parts that cancel.", "At Y and Si, a coarser mesh of k-points may change the gradient by up to a quarter, or by 0.04 × 10²¹ V/m² where it is small.", "The remaining notes are on the crystal's structure and ground state.", "Learned potentials relaxed some other structures of this formula and put them higher, and DFT didn't calculate them, so one may still be lower."]}, "run_times": {"this_property": ["r²SCAN single point with electric field gradients (16 atoms, 672 k-points): 70 s on 4 vCPUs (Intel Xeon).", "r²SCAN single point with electric field gradients on a coarser k-mesh as a check (16 atoms, 336 k-points): 78 s on 4 vCPUs (Intel Xeon).", "r²SCAN single point (16 atoms, 336 k-points): 19 s on 16 vCPUs (AMD EPYC).", "Together these used 15 vCPU-minutes."]}}